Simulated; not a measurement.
{"formula": "CsBF4", "space_group": "Pnma", "property": "point defect", "of": {"defect": "Si on B's site"}, "method": {"name": "HSE06 supercell at one k-point, with the atoms held where r²SCAN left them after a search in PBEsol, and corrected for its size", "program": "VASP 6.6.1, with our DFT code for the band gap and the permittivities, and pydefect 0.10.1 for the correction"}, "notes": ["Charges from +1 to −1 were calculated, in a supercell of 48 atoms whose images lie 9.5 Å apart. There, at one mean-value k-point, away from Γ, VASP relaxed twelve defect structures with PBEsol, and then, with r²SCAN, the best at each charge that the defect held. A relaxation stops, often at its first step in the second functional, once it is predicted to gain under 4 meV more in the first or 8 meV in the second, and that gain is counted. One that runs out of steps may have up to 50 meV left. The size correction (after Kumagai and Oba) uses a static permittivity of 4.2 to 5.4 by axis.", "Only the nearest neighbours are listed, so longer bonds may be left out.", "The remaining notes are on the crystal's structure and ground state.", "The gap of a halide in r²SCAN is typically 25 to 35% too narrow, by our tests."], "caution": "Some of these results are doubtful; see the notes after them.", "values": {"host_band_gap_eV": 10.04, "stable_charges": [1, 0, -1], "transition_levels": [{"charges": "+1/0", "above_valence_band_eV": 6.97, "below_conduction_band_eV": 3.07}, {"charges": "0/-1", "above_valence_band_eV": 7.59, "below_conduction_band_eV": 2.45}]}, "structure": {"cell": {"a": 9.73, "b": 5.702, "c": 7.653}, "sites": [["Cs", "4c", 0.1967, 0.25, 0.1559], ["B", "4c", 0.0406, 0.25, 0.7047], ["F", "4c", 0.1237, 0.25, 0.556], ["F", "4c", 0.4013, 0.25, 0.8405], ["F", "8d", 0.0693, 0.0494, 0.806]], "relaxed_in": "r²SCAN", "starting_structure": "a measured one from the Crystallography Open Database"}, "ground_state": {"method": "r²SCAN", "program": "our DFT code", "energy_above_hull_meV_per_atom": 0, "magnetic_order": "none"}, "notes_on_the_results": {"notes": ["VASP then ran HSE06 on three of the defect's structures and on the perfect cell, with the atoms held. Those are the states that were stable in r²SCAN or might become so, and the hybrid hasn't tested any other charge. The valence-band top is the perfect cell's highest level, moved by r²SCAN's step from its k-point to the true top, and the gap of 10.0 eV is HSE06's by our DFT code.", "As the Fermi level rises through the gap, the defect's charge goes from +1 to 0, then −1. (+1/0) lies 6.97 eV above the valence-band top and 3.07 eV below the conduction-band bottom. (0/−1) lies 7.59 eV above the valence-band top and 2.45 eV below the conduction-band bottom.", "Counting from the valence-band top, the study from r²SCAN's energies, in the same gap, has (+1/0) at 6.85 eV; (0/−1) at 7.62 eV.", "At a charge of +1, it has 4 F at 1.56 Å, where B had 4 F at 1.40 Å, and one F atom has moved 0.7 Å towards the defect's site. At a charge of 0, with one unpaired electron and 55% of the atoms' spin on one Si, it has 4 F at 1.64 to 1.69 Å, where B had 4 F at 1.40 Å, and lies 0.5 Å off the site, and one F atom has moved 0.8 Å away from the defect's site. At a charge of −1, it has 4 F at 1.73 to 1.87 Å, where B had 4 F at 1.40 Å, and lies 0.6 Å off the site, and one F atom has moved 1.1 Å away from the defect's site.", "At a charge of −1 at least one starting structure didn't settle, or rearranged the whole cell, and is left out.", "HSE06 often makes so wide a gap too narrow, by a few tenths of an eV or, in the widest, by over 2 eV, so levels may lie further from one edge or both than is given, and one just inside the true gap may be missed.", "The remaining notes are on the crystal's structure and ground state.", "Learned potentials relaxed some other structures of this formula and put them higher, and DFT didn't calculate them, so one may still be lower."], "on_the_method": {"known_error": "Twenty donors' levels were 0.13 eV from measured ones on average, but the eight deeper than 0.1 eV were 0.3 off and the worst 1.2."}}, "run_times": {"this_property": ["Our DFT code, r²SCAN single point (24 atoms, 24 k-points): 24 s on 4 vCPUs (Intel Xeon).", "Our DFT code, HSE06 single point (24 atoms, 18 k-points): 45 s on 16 vCPUs (AMD EPYC).", "Our DFT code, r²SCAN single point with band energies (24 atoms, 54 k-points, bands at 4 k-points): 34 s on 4 vCPUs (Intel Xeon).", "Our DFT code, r²SCAN DFPT Γ-point phonons, permittivity and Born charges with their ground state (24 atoms, 24 k-points, further k-points of its own for the field's response): 32 s on 16 vCPUs (AMD EPYC).", "pydefect, finite-size charge corrections, 12 runs: 2 s each on 4 vCPUs, summing to 24 s.", "Its runs, timed or not, include those on the perfect crystal, and the semilocal search for the defect's structures."]}}